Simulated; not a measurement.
{"formula": "CaCo4O8", "space_group": "C2/m", "property": "magnetocrystalline anisotropy and orbital moments", "method": {"name": "r²SCAN with spin–orbit coupling, by second variation with a local stand-in for r²SCAN's exchange–correlation kernel in the spins' response", "program": "dft", "known_error": "Our tests hardly cover such a crystal, and so don't give its error."}, "notes": ["These values belong to the calculated collinear order, which may well not be the real one, and another order would have others.", "Orbital moments are means over a site's atoms, within atomic spheres, in second variation, and positive where parallel to the atom's spin.", "The finest k-mesh has 800 points, with 91 empty bands and a smearing of 0.05 eV.", "The remaining notes are on the crystal's structure and ground state.", "In our tests on oxides, the gap in r²SCAN with a U missed measured ones by 0.5 eV on average, and was about as often too wide as too narrow.", "r²SCAN+U can choose the wrong magnetic order, or give one to a crystal that really has none.", "With a U, an order of the d orbitals can distort a crystal far more than it really does."], "caution": "Some of these results are doubtful; see the notes after them.", "values": {"anisotropy_constant_MJ_per_m3": 0.08, "anisotropy_energy_meV_per_magnetic_atom": 0.037, "easy_axis": "b", "hard_axis": "[1 0 −0.17]", "direction_is_clear_of_the_known_error": false, "orbital_moments_μB": {"spins along b": {"Co3": 0.047}, "spins along [0.38 0 1]": {"Co3": 0.01}}}, "structure": {"cell": {"a": 9.686, "b": 5.616, "c": 6.324, "beta": 119.72}, "sites": [["Ca", "2a", 0, 0, 0], ["Co", "2c", 0, 0, 0.5], ["Co", "2d", 0, 0.5, 0.5], ["Co", "4f", 0.25, 0.25, 0.5], ["O", "4i", 0.2252, 0, 0.6719], ["O", "4i", 0.2728, 0, 0.3197], ["O", "8j", 0.0284, 0.2492, 0.3217]], "relaxed_in": "r²SCAN+U (U = 2.3 eV on Co)", "starting_structure": "a calculated one from the Materials Project"}, "ground_state": {"method": "r²SCAN+U", "program": "dft", "energy_above_hull_meV_per_atom": 38, "magnetic_order": "antiferromagnetic"}, "notes_on_the_results": {"notes": ["In the calculated order, spins are opposed in all of the Co3–Co3 pairs at 2.81 Å. An element's sites are numbered as they come in the structure. The real crystal's pattern can be another.", "These values may be far off, even in sign, since it is an insulator whose Co has 3 of one spin's d orbitals, and 2 of the other's, over 80% full.", "Spin–orbit coupling is added to the collinear state by second variation. In r²SCAN the spin moments within atomic spheres are Co3 ±0.71 μB. This calculation leaves out the U, so its moments and gap differ from the ground state's. Without spin–orbit coupling, and on a rough k-mesh, the gap is about 0.2 eV.", "The easiest direction comes out as b. Spins along [0.38 0 1] cost 0.037 meV per magnetic atom more, and along [1 0 −0.17], the hardest, 0.442. The barrier between the first two is K = 0.080 MJ/m³, to within about 0.046 from the k-points and their smearing. K is too near its error, so which direction is easier isn't settled.", "In meV per magnetic atom, the energy along [0.38 0 1] less that along b is made of +0.041 from spin–orbit coupling in second variation and −0.004 from the dipolar fields of every atom's moment, an anion's too (without a sample's shape). Half the change in each element's spin–orbit energy is Ca +0.000, Co +0.138, O −0.018. That splits what two elements cause together equally between them, and would add up to the first part if second order were exact. Here the shares add up to +0.120, which is far from it, so they are at best a rough guide to which element causes the anisotropy.", "The DFT code's own check of how the spins respond is poor here, so second variation may be far off a self-consistent result.", "The anisotropy is for 0 K, and includes the dipolar energy. We haven't tested the orbital moments against measurements. The anisotropy belongs to the distorted crystal, and can be quite different in space group R-3m, with which the relaxation began.", "The remaining notes are on the crystal's structure and ground state.", "The crystal's relaxation began in space group R-3m with 13 atoms in the primitive cell, and didn't keep that symmetry."]}, "run_times": {"this_property": ["r²SCAN single point with force-theorem magnetic anisotropy, 6 runs (13 atoms, spin-polarised): from 37 s (60 k-points) to 2.0 min (100 k-points, 800-point k-mesh for the non-self-consistent bands) on 16 vCPUs (AMD EPYC), summing to 6.7 min.", "pymatgen, Ewald sums of magnetic dipoles: 1 s on 4 vCPUs (Intel Xeon).", "Together these used 1.8 vCPU-hours."]}}